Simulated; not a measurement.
{"formula": "CsRu(NH3)6(ClO4)2Cl2", "space_group": "R-3", "property": "effective masses", "method": {"name": "r²SCAN+rVV10 without spin–orbit coupling or phonons, as the bare bands' conductivity masses, averaged over each edge's carriers at 300 K", "program": "The DFT code and BoltzTraP2 26.3.1"}, "notes": ["A carrier's mass is the harmonic mean over directions.", "The distance to the next band is the least at one k-point, among the states within 0.1 eV of the edge.", "A density-of-states mass is that of one band with both spins which would hold as many carriers.", "The moments are held in their order, which a real crystal may have lost at 300 K. Another order, even of nearly the same energy, can halve or double a heavy mass.", "Values are capped at 50 mₑ. A heavier mass is only rough, and the interpolation's noise can make it far too light.", "Coordinates of k are in the reciprocal axes of the conventional cell.", "The remaining notes are on the crystal's structure and ground state.", "Without a U, the gap in r²SCAN+rVV10 of a compound with moments on an open d shell can be several times too narrow.", "r²SCAN+rVV10 can choose the wrong magnetic order, or give one to a crystal that really has none."], "caution": "Some of these results are doubtful; see the notes after them.", "values": {"electron_mass_mₑ": "over 50", "electron_masses_by_direction_mₑ": {"in the ab plane": "over 50", "along c": "over 50"}, "electron_density_of_states_mass_mₑ": 20, "effective_density_of_conduction_states_at_300_K_per_cm3": 2.2e+21, "conduction_bottom_at": "zone-boundary point k = (0, 0.5, 1)", "distance_to_the_next_conduction_band_of_its_spin_eV": 3.23, "distance_to_the_conduction_bottom_of_the_other_spin_eV": 2.95, "hole_mass_mₑ": "over 50", "hole_masses_by_direction_mₑ": {"in the ab plane": "over 50", "along c": "over 50"}, "hole_density_of_states_mass_mₑ": 19, "effective_density_of_valence_states_at_300_K_per_cm3": 2.1e+21, "valence_top_at": "zone-boundary point k = (0, 0.5, 1)", "distance_to_the_next_valence_band_of_its_spin_eV": 0.0, "distance_to_the_valence_top_of_the_other_spin_eV": 0.45}, "structure": {"cell": {"a": 7.268, "c": 27.023}, "sites": [["Cs", "3a", 0, 0, 0], ["Ru", "3b", 0, 0, 0.5], ["O", "6c", 0, 0, 0.3655], ["O", "18f", 0.0687, 0.2125, 0.7062], ["N", "18f", 0.0614, 0.5757, 0.1227], ["H", "18f", 0.0332, 0.3307, 0.5507], ["H", "18f", 0.0725, 0.5371, 0.8598], ["H", "18f", 0.0666, 0.5149, 0.0891], ["Cl", "6c", 0, 0, 0.1295], ["Cl", "6c", 0, 0, 0.3118]], "relaxed_in": "r²SCAN+rVV10", "starting_structure": "a measured one from the Crystallography Open Database"}, "ground_state": {"method": "r²SCAN+rVV10", "program": "dft", "energy_above_hull_meV_per_atom": 403, "magnetic_order": "ferromagnetic", "kind_of_order_is_decided_in_this_method": false}, "notes_on_the_results": {"notes": ["Electrons, whose edge lies at the zone-boundary point k = (0, 0.5, 1): 4300 mₑ in the ab plane and 16000 along c, with a harmonic mean of 5700. Their density-of-states mass, that of one band with both spins which would hold as many carriers as all their valleys do, is 19.9 mₑ. At the edge's own wavevector, the next band of its spin lies 3.24 eV higher. Among the states within 0.1 eV of the edge, that vertical distance falls to about 3.23 eV. The other spin's edge lies about 2.95 eV higher.", "Holes, whose edge lies at the zone-boundary point k = (0, 0.5, 1): 57 mₑ in the ab plane and 670 along c, with a harmonic mean of 82. Their density-of-states mass, that of one band with both spins which would hold as many carriers as all their valleys do, is 19.0 mₑ. At the edge's own wavevector, the next band of its spin lies 0.06 eV lower. Among the states within 0.1 eV of the edge, that vertical distance falls to zero. The other spin's edge lies about 0.45 eV lower.", "The gap of these bands, 0.95 eV, is well under HSE06's, 2.77, so their edges may be other states than the real ones, or have other shapes.", "The remaining notes are on the crystal's structure and ground state.", "The magnetic order is undecided, since the lowest states are too close to rank with confidence. The spins lie 7.3 Å or more apart and hardly couple, so they would be paramagnetic at all but the lowest temperatures.", "The ground state leaves out spin–orbit coupling, which is strong on Ru, and can change or remove the moments, and with them the order and any gap."], "on_the_method": {"known_error": "We have no test on magnets or on bands as narrow as its electrons' and holes', whose masses depend strongly on the functional, and whose real carriers often hop as small polarons."}}, "run_times": {"this_property": ["r²SCAN+rVV10 single point with band energies, 4 runs (38 atoms, 100 k-points, spin-polarised): from 18 s (bands at 28 k-points) to 76 s (bands at 320 k-points) on 16 vCPUs (AMD EPYC), summing to 3.0 min.", "BoltzTraP2, band interpolation and Boltzmann transport (38 atoms, 5 bands, 35 irreducible k-points): 3 s on 4 vCPUs (AMD EPYC).", "Together these used 49 vCPU-minutes."]}}